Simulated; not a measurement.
{"formula": "BaUSi2O8", "space_group": "Cmcm", "property": "effective masses", "method": {"name": "r²SCAN without spin–orbit coupling or phonons, as the bare bands' conductivity masses, averaged over each edge's carriers at 300 K", "program": "The DFT code and BoltzTraP2 26.3.1"}, "notes": ["A carrier's mass is the harmonic mean over directions.", "The distance to the next band is the least at one k-point, among the states within 0.1 eV of the edge.", "A density-of-states mass gives the effective density of states at 300 K, and can lie under the conductivity mass where a band isn't parabolic.", "Values are capped at 50 mₑ. A heavier mass is only rough, and the interpolation's noise can make it far too light.", "In reality an actinide's 5f bands are much changed by spin–orbit coupling and by correlation, which are left out, so the figures for any edge that is made of them are only a rough guide.", "Coordinates of k are in the reciprocal axes of the conventional cell.", "The remaining notes are on the crystal's structure and ground state.", "Where empty 5f levels set the gap, that in r²SCAN can be far narrower than a hybrid functional's, and we haven't tested it against measurement.", "With spin–orbit coupling a gap in r²SCAN is usually too narrow, so it needn't be nearer the real one than the gap without."], "caution": "Some of these results are doubtful; see the notes after them.", "structure": {"cell": {"a": 5.693, "b": 16.42, "c": 7.656}, "sites": [["Ba", "4c", 0, 0.2901, 0.25], ["U", "4c", 0, 0.6216, 0.25], ["Si", "8f", 0, 0.0957, 0.5409], ["O", "4a", 0, 0, 0], ["O", "4c", 0, 0.5115, 0.25], ["O", "4c", 0, 0.733, 0.25], ["O", "4c", 0, 0.8935, 0.25], ["O", "16h", 0.2307, 0.1405, 0.0365]], "relaxed_in": "r²SCAN", "starting_structure": "a calculated one from the Materials Project"}, "values": {"electron_mass_mₑ": "over 50", "electron_masses_by_direction_mₑ": {"along c": "over 50", "along a": "over 50", "along b": "over 50"}, "electron_density_of_states_mass_mₑ": 26, "effective_density_of_conduction_states_at_300_K_per_cm3": 3.3e+21, "conduction_bottom_at": "Γ", "distance_to_the_next_conduction_band_eV": 0.0, "hole_mass_mₑ": 7.6, "hole_masses_by_direction_mₑ": {"along a": 4.0, "along b": 11, "along c": 18}, "hole_density_of_states_mass_mₑ": 10, "effective_density_of_valence_states_at_300_K_per_cm3": 8.4e+20, "valence_top_at": "zone-boundary point k = (0.5, 0.5, 0)", "distance_to_the_next_valence_band_eV": 0.0}, "ground_state": {"method": "r²SCAN", "program": "dft", "energy_above_hull_meV_per_atom": 6, "magnetic_order": "none"}, "notes_on_the_results": {"notes": ["Electrons, whose edge lies at Γ: 120 mₑ along c, 120 along a and 330 along b, with a harmonic mean of 150. Their density-of-states mass, with all bands and valleys, is 25.6 mₑ. At the edge's own wavevector, the next band lies 0.05 eV higher. Among the states within 0.1 eV of the edge, that vertical distance falls to zero.", "HSE06 puts the valence top at zone-boundary point k = (0.5, 0.5, 0.5), so the holes' masses may differ from these."], "on_the_method": {"known_error": "We have no test on bands as narrow as its electrons' and holes', whose masses depend strongly on the functional, and whose real carriers often hop as small polarons."}}, "run_times": {"this_property": ["r²SCAN single point with band energies, 5 runs (24 atoms, 24 k-points): from 9 s (bands at 34 k-points) to 36 s (bands at 320 k-points) on 16 vCPUs (AMD EPYC), summing to 2.0 min.", "BoltzTraP2, band interpolation and Boltzmann transport (24 atoms, 12 bands, 262 irreducible k-points): 6 s on 4 vCPUs (AMD EPYC).", "Together these used 32 vCPU-minutes."]}}